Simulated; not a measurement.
{"material": "amorphous SiO₂/largely crystalline HfO₂ with an oxide layer of 50% Al and 50% W", "family": "dipole layers between amorphous silica and largely crystalline hafnia", "design": {"dopant": "Al", "codopant": "W", "share": 50}, "added_cations_1e14_per_cm2": {"Al": 3.63, "W": 3.63}, "method": "Learned potentials made this structure. NEP89 quenched the two films, and PET-MAD relaxed them, and then, with every mass set to 25 u, melted the middle of the stack at 5000 K, held it at 3200 K for 4.5 ps, cooled it to 1400 K in 9 ps and then to 100 K, and relaxed it. r²SCAN at 500 eV (PAW, Γ point, dipole correction) then relaxed it for up to 12 steps, towards 0.12 eV/Å. Atoms tagged 0 stayed where the potentials put them, and those tagged 2 moved as one body. The undoped stacks' and crystalline oxides' values were calculated beforehand in the DFT code, with the same PAW files. A threshold shift is the vacuum step of a blank, which is the same stack with a layer of HfO₂, less this stack's.", "check_against_measurements": "This method missed its check: for six elements, differences between mean shifts were 0.32 V off, where 0.25 was allowed and predicting no change gives 0.44. That supports a large change's direction, and not its size. The other quantities are unchecked. Measured with Al alone, in other stacks: +40 mV for each 10¹⁴/cm² (Suarez-Segovia et al., IEEE Electron Device Letters), and +0.12 V for 0.56 nm of its oxide (Zheng et al., IEEE Transactions on Electron Devices, 2022). No measured shift was compared for W.", "limits": "There is no silicon channel, gate metal or fixed charge, and the layer was put at the interface by hand. The potentials have no explicit long-range electrostatics. PET-MAD's energies favour large dipoles more than r²SCAN's do, so it probably exaggerates differences between layers. The slab's free faces can set its gap. The melt's height is fixed by an assumed volume for each oxide, which the added thickness mostly repeats.", "note": "This is one small glass. Its step scatters from glass to glass by 0.6 to 1.2 V, depending on the layer, so only the mean of many is a prediction. A state's shares are as the DFT code divides it among the atoms, and another division would give other shares.", "zero_of_the_shifts": "The blank only adds HfO₂ to HfO₂, which should shift nothing, yet its vacuum step lies 0.26 ± 0.05 V from that of the stack with no layer, for an unknown cause. So the zero of these shifts is unsure by about that much, and those from the blank were mostly more negative than the measured ones.", "threshold_shift_of_all_cells_V": {"mean": 0.095, "standard_error": 0.073, "cells": 124, "mean_from_the_stack_with_no_layer": 0.362}, "r2SCAN": {"vacuum_step_hafnia_less_silica_eV": -2.667, "slab_gap_eV": 2.53, "highest_filled_state_shares": {"O": 0.93, "Si": 0.01, "Hf": 0.0, "W": 0.01, "Al": 0.05}, "lowest_empty_state_shares": {"O": 0.41, "Si": 0.0, "Hf": 0.05, "W": 0.53, "Al": 0.02}, "threshold_shift_V": 1.437, "largest_force_left_eV_per_angstrom": 1.368, "dopants": {"Al": {"effective_coordination_number": 3.99, "oxygen_bond_angstrom": 1.783, "share_of_its_oxygens_on_Si": 0.19, "share_of_its_oxygens_on_Hf": 0.5}, "W": {"effective_coordination_number": 3.95, "oxygen_bond_angstrom": 1.785, "share_of_its_oxygens_on_Si": 0.0, "share_of_its_oxygens_on_Hf": 0.62}}, "Si_O_Si_bridges": 46, "oxygens_on_one_Si": 4, "O_O_bonds": 0}, "structure_from_the_learned_potentials": {"cell_angstrom": [10.5, 10.5, 30.0], "elements": "O Si O O Si Si O O O O O Si O Si O Si O O Si O O O O Si Si O Si O Si O Si O O O Si Si O O Si O O O Si O Si O Si Si Si O O O Si Si O O O Si O O O O O O O Si O O O O O O O O O Hf Hf O O O O O O O O Hf O O O O O O O Hf O O O O O O Hf Hf O O O O Hf O Hf Hf O O O Hf Hf O O O O Hf O O O Hf O Hf O O O Hf Hf Hf O Hf O Hf O Hf Hf Hf Hf O O Hf W Al Al W O O O O O Al O O O W O O O O O O O Al O W O O", "tags": "10000011001001100010110110111100101010111001000100110000111000100000101021221112222212211222121221111221111112211112122111212222222222111122111111111111111111111111111111", "positions_angstrom": [[8.349, 9.456, 9.828], [5.124, 1.172, 6.42], [5.323, 3.706, 8.758], [8.865, 1.651, 6.123], [7.66, 2.62, 6.642], [10.136, 1.412, 7.093], [7.614, 1.37, 12.728], [3.902, 0.396, 10.488], [8.237, 4.099, 6.389], [4.528, 6.225, 8.764], [0.244, 8.235, 12.501], [8.641, 9.618, 8.25], [7.549, 8.554, 5.398], [4.64, 1.437, 11.434], [3.576, 2.575, 11.828], [0.167, 6.698, 8.784], [8.772, 8.165, 7.548], [3.753, 8.69, 9.225], [2.901, 9.981, 9.645], [9.89, 0.076, 7.971], [9.989, 4.105, 10.382], [5.123, 0.835, 12.845], [0.75, 8.021, 7.988], [9.804, 7.162, 11.758], [1.786, 8.808, 12.238], [2.434, 0.303, 8.284], [7.356, 8.618, 10.824], [8.246, 7.504, 11.57], [2.435, 3.394, 11.046], [3.213, 4.423, 10.096], [5.025, 7.752, 8.808], [9.002, 6.321, 5.58], [5.934, 1.914, 10.525], [10.246, 2.674, 8.122], [9.156, 1.62, 12.313], [6.013, 2.256, 8.955], [9.929, 0.492, 13.117], [3.163, 4.462, 7.361], [10.388, 2.645, 9.771], [1.453, 4.095, 12.118], [6.753, 9.509, 12.016], [3.552, 1.296, 6.04], [1.809, 5.321, 7.058], [2.934, 7.705, 12.445], [9.44, 5.14, 6.608], [1.423, 5.681, 8.611], [2.34, 0.419, 6.674], [10.35, 4.282, 11.977], [8.935, 7.883, 5.939], [7.305, 10.165, 7.525], [1.786, 9.478, 10.726], [9.567, 3.131, 12.803], [4.047, 4.688, 8.753], [1.264, 8.144, 6.439], [5.156, 1.198, 8.058], [0.493, 4.634, 6.338], [6.194, 7.949, 9.92], [6.586, 0.178, 13.13], [9.49, 1.601, 10.678], [9.471, 5.82, 8.085], [0.996, 1.225, 6.268], [10.416, 8.448, 5.535], [9.951, 5.733, 12.487], [2.024, 6.709, 6.192], [6.22, 2.295, 5.93], [6.49, 9.203, 6.477], [7.465, 2.416, 8.246], [5.609, 8.139, 7.333], [10.403, 7.089, 10.27], [2.268, 9.375, 6.151], [1.472, 2.421, 10.129], [5.518, 10.246, 5.742], [4.474, 5.158, 24.552], [1.775, 6.677, 18.25], [6.959, 10.407, 22.784], [8.434, 3.407, 24.171], [5.241, 6.79, 20.309], [3.646, 7.9, 19.578], [9.392, 2.607, 16.105], [1.709, 3.404, 22.785], [4.476, 8.656, 24.548], [6.956, 3.408, 22.788], [9.681, 3.416, 22.584], [4.477, 1.657, 24.549], [5.662, 8.672, 21.046], [5.844, 5.158, 23.079], [4.434, 10.409, 22.592], [8.839, 5.284, 19.739], [3.95, 0.108, 15.679], [1.709, 6.904, 22.788], [2.034, 1.652, 24.599], [9.729, 1.659, 24.537], [5.734, 0.068, 18.774], [0.595, 5.154, 23.07], [8.58, 9.457, 20.392], [7.288, 8.658, 24.6], [2.033, 5.152, 24.6], [0.625, 5.146, 20.938], [7.085, 3.823, 18.113], [5.419, 1.636, 20.85], [6.497, 1.953, 19.015], [0.598, 8.653, 23.068], [4.43, 6.909, 22.593], [4.794, 3.103, 18.794], [2.438, 1.668, 17.523], [0.119, 3.204, 18.578], [1.538, 1.352, 19.35], [5.967, 1.759, 16.917], [5.864, 10.174, 16.544], [0.599, 1.653, 23.067], [7.289, 1.656, 24.598], [8.232, 1.922, 20.173], [5.805, 4.971, 21.012], [4.596, 10.211, 20.382], [9.787, 3.726, 20.415], [2.034, 8.655, 24.599], [2.407, 2.8, 20.246], [6.958, 6.907, 22.789], [1.711, 10.404, 22.782], [5.301, 3.732, 16.892], [3.9, 2.926, 15.417], [0.132, 1.54, 20.887], [9.727, 5.159, 24.544], [7.496, 5.808, 18.196], [9.729, 8.656, 24.54], [8.435, 6.905, 24.172], [4.429, 3.412, 22.594], [9.681, 6.908, 22.583], [7.287, 5.157, 24.602], [3.179, 3.403, 24.178], [8.435, 10.405, 24.169], [5.846, 1.656, 23.077], [9.684, 10.408, 22.583], [3.181, 10.403, 24.175], [6.431, 4.872, 15.616], [4.122, 3.672, 20.569], [9.576, 7.909, 18.329], [3.652, 7.016, 17.443], [3.181, 6.903, 24.178], [5.847, 8.657, 23.077], [1.912, 6.817, 20.139], [7.315, 7.287, 16.645], [0.553, 8.201, 20.84], [9.098, 7.606, 20.421], [2.908, 1.504, 15.816], [3.59, 6.909, 13.826], [2.715, 5.111, 15.383], [10.255, 3.864, 16.857], [10.351, 9.53, 15.768], [3.397, 5.498, 20.445], [1.334, 1.344, 15.013], [1.21, 4.243, 15.853], [2.722, 10.462, 19.914], [0.525, 10.412, 14.256], [7.231, 7.133, 19.721], [8.122, 6.634, 14.077], [3.701, 4.984, 16.858], [6.756, 6.578, 15.069], [9.198, 5.278, 16.965], [5.402, 6.055, 18.339], [1.93, 9.826, 13.477], [5.342, 7.289, 14.197], [4.844, 8.552, 16.994], [7.939, 10.058, 17.231], [2.837, 6.975, 15.544], [9.124, 0.515, 20.874], [10.463, 0.15, 18.383], [9.582, 9.463, 17.397], [3.435, 5.187, 13.846], [6.607, 10.158, 14.672]]}, "structure_after_r2SCAN": {"cell_angstrom": [10.5, 10.5, 30.0], "elements": "O Si O O Si Si O O O O O Si O Si O Si O O Si O O O O Si Si O Si O Si O Si O O O Si Si O O Si O O O Si O Si O Si Si Si O O O Si Si O O O Si O O O O O O O Si O O O O O O O O O Hf Hf O O O O O O O O Hf O O O O O O O Hf O O O O O O Hf Hf O O O O Hf O Hf Hf O O O Hf Hf O O O O Hf O O O Hf O Hf O O O Hf Hf Hf O Hf O Hf O Hf Hf Hf Hf O O Hf W Al Al W O O O O O Al O O O W O O O O O O O Al O W O O", "tags": "10000011001001100010110110111100101010111001000100110000111000100000101021221112222212211222121221111221111112211112122111212222222222111122111111111111111111111111111111", "positions_angstrom": [[8.4, 9.445, 9.823], [5.124, 1.172, 6.42], [5.323, 3.706, 8.758], [8.865, 1.651, 6.123], [7.66, 2.62, 6.642], [10.136, 1.412, 7.093], [7.668, 1.481, 12.716], [3.882, 0.376, 10.524], [8.237, 4.099, 6.389], [4.528, 6.225, 8.764], [0.284, 8.308, 12.435], [8.641, 9.618, 8.25], [7.549, 8.554, 5.398], [4.631, 1.437, 11.427], [3.577, 2.579, 11.866], [0.167, 6.698, 8.784], [8.772, 8.165, 7.548], [3.753, 8.69, 9.225], [2.893, 9.989, 9.618], [9.89, 0.076, 7.971], [10.042, 4.183, 10.383], [5.191, 0.838, 12.829], [0.75, 8.021, 7.988], [9.819, 7.219, 11.758], [1.764, 8.95, 12.105], [2.434, 0.303, 8.284], [7.394, 8.601, 10.77], [8.242, 7.457, 11.509], [2.452, 3.434, 11.071], [3.236, 4.431, 10.108], [5.025, 7.752, 8.808], [9.002, 6.321, 5.58], [5.924, 1.906, 10.526], [10.246, 2.674, 8.122], [9.204, 1.744, 12.279], [6.013, 2.256, 8.955], [10.027, 0.665, 13.102], [3.163, 4.462, 7.361], [10.408, 2.713, 9.76], [1.502, 4.206, 12.136], [6.871, 9.591, 11.922], [3.552, 1.296, 6.04], [1.809, 5.321, 7.058], [3.009, 7.949, 12.126], [9.44, 5.14, 6.608], [1.423, 5.681, 8.611], [2.34, 0.419, 6.674], [10.391, 4.388, 11.974], [8.935, 7.883, 5.939], [7.305, 10.165, 7.525], [1.664, 9.61, 10.603], [9.598, 3.24, 12.783], [4.047, 4.688, 8.753], [1.264, 8.144, 6.439], [5.156, 1.198, 8.058], [0.493, 4.634, 6.338], [6.184, 7.97, 9.924], [6.687, 0.245, 13.008], [9.476, 1.689, 10.651], [9.471, 5.82, 8.085], [0.996, 1.225, 6.268], [10.416, 8.448, 5.535], [9.949, 5.812, 12.551], [2.024, 6.709, 6.192], [6.22, 2.295, 5.93], [6.49, 9.203, 6.477], [7.465, 2.416, 8.246], [5.609, 8.139, 7.333], [10.425, 7.06, 10.281], [2.268, 9.375, 6.151], [1.476, 2.466, 10.174], [5.518, 10.246, 5.742], [4.882, 6.155, 24.186], [2.258, 7.712, 17.968], [7.367, 11.403, 22.418], [8.842, 4.404, 23.805], [5.624, 7.812, 19.985], [3.98, 9.093, 19.677], [9.685, 3.472, 15.848], [2.117, 4.4, 22.42], [4.884, 9.652, 24.183], [7.364, 4.405, 22.423], [10.089, 4.412, 22.218], [4.885, 2.654, 24.183], [6.173, 9.679, 20.708], [6.252, 6.155, 22.713], [4.842, 11.406, 22.226], [9.138, 6.229, 19.375], [4.372, 0.907, 15.561], [2.117, 7.9, 22.422], [2.442, 2.648, 24.233], [10.137, 2.656, 24.172], [6.025, 0.902, 18.462], [1.003, 6.151, 22.705], [8.963, 10.347, 20.057], [7.696, 9.655, 24.234], [2.441, 6.148, 24.235], [0.957, 6.176, 20.582], [7.475, 4.686, 17.752], [5.844, 2.607, 20.476], [6.925, 2.788, 18.655], [1.006, 9.65, 22.702], [4.838, 7.906, 22.227], [5.231, 3.953, 18.373], [2.503, 2.479, 17.03], [0.492, 4.214, 18.249], [1.936, 2.463, 19.006], [6.419, 2.531, 16.538], [6.213, 10.832, 16.463], [1.007, 2.65, 22.702], [7.697, 2.653, 24.233], [8.686, 2.823, 19.76], [6.226, 5.981, 20.659], [4.884, 11.086, 20.088], [10.124, 4.721, 20.072], [2.442, 9.652, 24.233], [2.854, 3.9, 19.845], [7.366, 7.903, 22.423], [2.119, 11.401, 22.417], [5.82, 4.525, 16.49], [4.187, 3.661, 15.088], [0.586, 2.605, 20.58], [10.135, 6.156, 24.179], [7.776, 6.759, 17.782], [10.137, 9.652, 24.174], [8.843, 7.902, 23.806], [4.837, 4.409, 22.228], [10.09, 7.905, 22.218], [7.695, 6.153, 24.236], [3.587, 4.4, 23.812], [8.843, 11.402, 23.803], [6.254, 2.653, 22.711], [10.093, 11.404, 22.218], [3.589, 11.4, 23.809], [6.785, 6.234, 15.673], [4.617, 4.66, 20.154], [10.004, 8.792, 18.086], [3.947, 7.639, 16.943], [3.589, 7.9, 23.812], [6.255, 9.654, 22.711], [2.351, 7.865, 19.886], [7.636, 8.522, 16.555], [0.916, 9.197, 20.521], [9.44, 8.471, 20.126], [3.217, 2.214, 15.427], [3.959, 7.364, 13.418], [3.201, 5.549, 14.993], [10.595, 4.754, 16.501], [10.829, 10.479, 15.824], [3.811, 6.489, 20.085], [1.801, 1.891, 14.403], [1.572, 4.965, 15.481], [3.073, 11.552, 19.529], [0.843, 10.91, 14.09], [7.59, 8.094, 19.331], [8.506, 7.714, 14.02], [4.105, 5.607, 16.543], [7.05, 7.937, 14.881], [9.572, 6.195, 16.609], [5.683, 6.991, 18.08], [2.016, 9.966, 13.334], [5.62, 7.941, 13.786], [5.05, 9.286, 16.72], [8.312, 11.064, 17.072], [3.194, 7.454, 15.106], [9.697, 1.412, 20.343], [10.704, 1.13, 18.48], [9.931, 10.432, 17.367], [3.951, 5.647, 13.47], [6.867, 10.146, 14.555]]}, "run_times": ["melt and quench of 2 cells with the learned potential PET-MAD, 64 runs (170 atoms): 2,884 to 5,459 s each on 4 vCPUs (AMD EPYC).", "r²SCAN relaxation, 127 runs (170 atoms): 126 to 1,342 s each on 16 vCPUs (AMD EPYC, Intel Xeon).", "HSE06 single point, 4 runs (170 atoms): 478 to 1,537 s each on 16 vCPUs (AMD EPYC, Intel Xeon)."]}